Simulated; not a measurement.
{"title": "A matched pair for the selective deposition of HfO₂: HfCl₄, with hexyne as the inhibitor, on Cu(111) and on HfO₂", "precursor": "HfCl₄ [hafnium tetrachloride]", "inhibitor": "hexyne [3-hexyne]", "co-reactant": "H₂O [water]", "series": ["Selective deposition: each precursor, after hexyne [3-hexyne], on two surfaces. The first is bare Cu(111), and the second is amorphous HfO₂ with 6.7 OH per nm²", "Selective deposition: HfCl₄ [hafnium tetrachloride], after each inhibitor, on two surfaces. The first is bare Cu(111), and the second is amorphous HfO₂ with 6.7 OH per nm²", "Selective deposition: HfCl₄ [hafnium tetrachloride], after hexyne [3-hexyne], on two surfaces. The first is bare Cu(111), and the second is each member in turn"], "method": "Plane-wave PAW DFT, on periodic slabs. Learned potentials quenched any glass and proposed the poses and paths, and r²SCAN+rVV10 refined the lowest, so it gives the structures, bond lengths and charges. The other functionals' energies are single points on those structures, with hybrids only where the slab has a gap. A lower pose or path may exist, and only a few sorts of first reaction were searched. On a layer those were up to three sorts at what is left of the surface, and one attack on the inhibitor.", "known_errors": "Such calculations failed our test of whether they predict a measured selectivity. A kinetic rule, which we fixed beforehand, turned their energies into a call of growth on one surface, on the other, or with no selectivity. It was right for 22 of 50 published cases (44%), where always saying “no selectivity” is right for 25. Of the 25 selective cases it got 6 and had 3 backwards, and it called 9 of the other 25 selective. Where all the functionals agreed it was right for 19 of 38. On 24 further cases it got 11, as does that same guess. This tests the slabs, the energies and that rule together, and says nothing of any one energy's accuracy. The simpler comparisons of rates that are given here weren't tested themselves, and neither they nor the methods' agreement should be read as a forecast of whether or where a film grows. Each surface is one small, ideal patch, which is taken to stay as it is. A rate is that of the most reactive site that was found, however scarce, so a face with few such sites can seem as reactive as one with many. Steps, grain boundaries, dirt, later reactions, the precursor's decomposition in the gas and the growth of nuclei are left out, so a ratio of first steps' rates isn't a film's selectivity. This method's transition states missed our check against measurements: r²SCAN+rVV10 put 18 of 19, mostly of small molecules on silicon and metals, lower against the gas than experiments do, and was off by 0.38 eV on average (76% of their mean size, or 3.7 decades in a rate at 250 °C), and rev-vdW-DF2 by 0.30 eV (59%). A second check judged r²SCAN+rVV10's mean errors by pass marks that we fixed beforehand. Its measurements are mostly of small molecules, and its desorptions mostly of weakly bound ones, near 200 K. The 55 free-energy barriers to desorption from metals were 22% off, mostly too high, which passes, but is no better than guessing one value for all (rev-vdW-DF2 was 30% off, mostly too low, and misses). Without Au and Ag r²SCAN+rVV10's error is 32%, which would miss. The 31 on bare oxides and graphite were 18% off, which passes (rev-vdW-DF2 was 29% off, and misses). The 20 prefactors of desorption were 1.5 decades off, mostly too high, which only just passes, but is no better than guessing one value for all. The 16 free-energy barriers to a first reaction on metals were 26% off, mostly too low, which misses (rev-vdW-DF2 was 26% off, mostly too low, and misses). The 14 free-energy barriers to a layer's decomposition on metals were 51% off, mostly too high, which misses, and is no better than guessing one value for all (rev-vdW-DF2 was 50% off, and misses). The worst was four times too high, in a perfect layer that left its fragments no free site, and 3 more layers gave no value. The 10 chances that a precursor reacts at a collision were 4.2 decades off, too high in 8, which misses, and is no better than guessing one value for all (rev-vdW-DF2 was 4.0 decades off, too high in 8, and misses). About half of those references are our estimates from the dose that saturates a face, whereas the calculation is for its best site. The 12 chances that H₂ or CH₄ reacts at a collision with a metal were 1.6 decades off, too high in 12, which passes (rev-vdW-DF2 was 1.0 decades off, too high in 10, and passes). The 43 full layers' densities were 27% off, which misses. On metals the outcome was right for 42 of 43 molecules that react on heating, and 18 of 27 that leave whole, which misses. Another 5 of its slowest cases hadn't ended. No rate was checked for a precursor of Mo, Ru or Hf, on a native oxide, or for any precursor on a layer.", "definitions": "Energies are electronic ones, in eV, with no zero-point term. A binding energy, a top and a reaction energy count from the surface and the molecule apart, and are negative where they lie lower. A reaction's top is its highest saddle, or what stands in for one, and its products may lie higher still. Its barrier is that top above the whole molecule's bound state, as it's given. No barrier was searched between that state and the gas or a path's start, so the desorption barrier is taken as the binding's size. A reaction's values are those of the site where its path was followed, and its product may lie lower at another. A table of the fastest reaction's rates takes each method's own fastest at each temperature. But on a layer each reaction's way in from the gas was followed too, and gives the top where it's the harder step. A layer's loss counts from the intact layer, with any co-reactant apart. It's that of one of the better-held molecules, so a weaker one may go sooner, and the last ones later. A method that has no value for it is given r²SCAN+rVV10's in the fates. Those and the uptakes are a freshly dosed layer's, before any co-reactant. A star marks what is bound to the surface, and ·H a molecule or ligand that has taken up a hydrogen.", "rates": {"about": "Rates are by transition-state theory, from each named method's energies on r²SCAN+rVV10's structures, with a value for each temperature. The spread is the range of the methods' logarithms. rev-vdW-DF2 and optB88-vdW are close kin, so their agreement shows little. Gases are ideal, with their translation, rigid rotation, symmetry number and spin. Calculated vibrations are r²SCAN+rVV10's harmonic ones, of the whole molecule and of the surface's light atoms that it engages. A small imaginary one counts as real, and any under 50 cm⁻¹ is raised to that. Vibrations from the clean face are r²SCAN+rVV10's harmonic ones for the same sort of state without the inhibitor, so they leave out any entropy that crowding takes. Estimated vibrations come from a rule of ours, which turns a gas's rigid motions into soft vibrations and is fitted to calculated ones, so their prefactors are only typical ones. On 919 calculated states, most of them outside that fit, it misses the free energy's thermal part by 12% on average (about 13-fold in a rate at 280 °C), and by far more with bulky ligands, so it's shifted to match a like calculated state where there is one. Every site is taken to cover 0.2 nm², to match the calculated one, to ignore its neighbours and to trap each molecule that strikes it while it's empty. Desorption follows from that by detailed balance. “At once” marks a constant over kT/h, about 10¹³ s⁻¹, where this theory fails and no spread is given. A reaction's rate is how fast an unreacted site is converted for good, if that were its only reaction. A product can fall back until its by-product leaves, or until a further step uses it up, which is assumed to take a second. Only the time that a site spends unreacted is counted, so a rate can exceed that step's. A layer's group that leaves as a molecule counts as lost only once it's in the gas. An H atom that splits off an arriving molecule on a metal is assumed not to return. The rate includes the wait for a molecule, so it can't exceed the collisions, and methods that all reach that limit may still differ on the barrier. Tunnelling, other conformers and a weakly bound molecule's free gliding are left out, so the spread isn't the whole error. These are single steps on an ideal face, and not rates of growth.", "celsius": [150, 250, 350], "pressures_Pa": {"precursor": 10, "inhibitor": 100, "co-reactant": 100}}, "surfaces": {"Cu(111)": {"is": "bare Cu(111)", "work_function_eV": {"r²SCAN+rVV10": 4.93}}, "HfO₂": {"is": "amorphous HfO₂ with 6.7 OH per nm²", "note": "This is one patch of 1.2 nm² of one glass, whose sites differ from each other and from other patches'.", "slab's_band_edges_from_the_vacuum_eV": {"r²SCAN+rVV10": {"highest_filled": -5.69, "lowest_empty": -1.4}, "HSE06-D3(BJ)": {"highest_filled": -6.39, "lowest_empty": -1.07}}}}, "precursor_on_the_clean_surfaces": {"Cu(111)": {"cell": "0.88 nm², 64 atoms before the gas, 4×4 k-points and 510 eV", "whole_molecule": {"held_by": "4 bonds between its Hf and the face's Cu and 3 bonds between its Cl and the face's Cu", "shortest_distances_Å": {"its Hf to the face's Cu": 2.51, "its Cl to the face's Cu": 2.43}, "its_most_stretched_bond": "Hf–Cl, by 8%", "bader_charge_of_the_bound_molecule_e": -0.3, "binding_energy_eV": {"r²SCAN+rVV10": -1.24, "rev-vdW-DF2": -0.72, "optB88-vdW": -0.78, "spread": "0.52 eV (42%)"}, "vibrations": "calculated", "desorption": {"log10_prefactor_per_second_at_250_C": 16.5, "log10_rate_constant_per_second": {"r²SCAN+rVV10": [3.0, 5.6, 7.4], "rev-vdW-DF2": [9.2, 10.6, 11.6], "optB88-vdW": [8.5, 10.1, 11.1], "spread": [6.2, 5.0, 4.2]}}}, "fastest_reaction_by_r²SCAN+rVV10_at_250_C": {"equation": "HfCl₄ → HfCl₃* + Cl*", "doubts": ["Some of these results are doubtful; see the notes after them."], "sort": "scission of its Hf–Cl bond", "lengths_at_its_top_Å": {"Hf–Cl, parting": 2.95}, "bader_charge_of_the_gas's_atoms_at_its_end_e": -0.21, "barrier_eV": {"r²SCAN+rVV10": 0.13, "rev-vdW-DF2": 0.08, "optB88-vdW": 0.08, "spread": "0.05 eV (38%)"}, "top_eV": {"r²SCAN+rVV10": -1.11, "rev-vdW-DF2": -0.64, "optB88-vdW": -0.7, "spread": "0.47 eV (42%)"}, "reaction_energy_eV": {"r²SCAN+rVV10": -1.19, "rev-vdW-DF2": -0.71, "optB88-vdW": -0.77, "spread": "0.48 eV (40%)"}, "vibrations": "calculated", "log10_prefactor_per_second_at_250_C": 12.8, "notes_on_the_results": {"doubts": ["By r²SCAN+rVV10 at 250 °C its product mostly falls back, so its rate rests on the assumed further step, and would be higher if that is quicker, as when its parts move apart on the metal or one of them desorbs."]}}, "log10_rate_of_the_fastest_reaction_per_site_per_second": {"r²SCAN+rVV10": [0.0, -1.4, -3.1], "rev-vdW-DF2": [-4.6, -6.1, -7.0], "optB88-vdW": [-3.9, -5.5, -6.5], "spread": [4.6, 4.7, 3.9]}}, "HfO₂": {"cell": "1.19 nm², 105 atoms before the gas, 1×1 k-points and 540 eV", "whole_molecule": {"held_by": "2 bonds between its Hf and the face's O, 1 bond between its Cl and the face's Hf and 2 hydrogen bonds between its Cl and the face's H", "shortest_distances_Å": {"its Hf to the face's O": 2.13, "its Cl to the face's Hf": 2.75, "its Cl to the face's H": 2.24}, "its_most_stretched_bond": "Hf–Cl, by 9%", "bader_charge_of_the_bound_molecule_e": -0.12, "binding_energy_eV": {"r²SCAN+rVV10": -2.85, "rev-vdW-DF2": -2.36, "optB88-vdW": -2.59, "HSE06-D3(BJ)": -3.03, "ωB97M-V": -3.01, "spread": "0.67 eV (24%)"}, "vibrations": "calculated", "desorption": {"log10_prefactor_per_second_at_250_C": 17.6, "log10_rate_constant_per_second": {"r²SCAN+rVV10": [-15.0, -8.7, -4.5], "rev-vdW-DF2": [-9.2, -4.1, -0.6], "optB88-vdW": [-11.9, -6.3, -2.5], "HSE06-D3(BJ)": [-17.2, -10.5, -6.0], "ωB97M-V": [-16.9, -10.3, -5.9], "spread": [8.0, 6.4, 5.4]}}}, "fastest_reaction_by_r²SCAN+rVV10_at_250_C": {"equation": "O–H* + HfCl₄ → O–HfCl₃* + HCl", "sort": "exchange of its Cl with the face's O–H", "lengths_at_its_top_Å": {"O–H, parting": 1.39, "H–Cl, forming": 1.43, "Hf–O, forming": 1.88}, "barrier_eV": {"r²SCAN+rVV10": 1.2, "rev-vdW-DF2": 1.05, "optB88-vdW": 1.1, "HSE06-D3(BJ)": 1.26, "ωB97M-V": 1.41, "spread": "0.36 eV (30%)"}, "top_eV": {"r²SCAN+rVV10": -1.64, "rev-vdW-DF2": -1.31, "optB88-vdW": -1.49, "HSE06-D3(BJ)": -1.77, "ωB97M-V": -1.6, "spread": "0.46 eV (28%)"}, "reaction_energy_with_the_by_product_in_the_gas_eV": {"r²SCAN+rVV10": -1.53, "rev-vdW-DF2": -1.23, "optB88-vdW": -1.38, "HSE06-D3(BJ)": -1.68, "ωB97M-V": -1.65, "spread": "0.45 eV (29%)"}, "desorption_barrier_of_the_by_product_eV": {"r²SCAN+rVV10": 0.39, "rev-vdW-DF2": 0.37, "optB88-vdW": 0.41, "HSE06-D3(BJ)": 0.42, "ωB97M-V": 0.34, "spread": "0.08 eV (21%)"}, "vibrations": "calculated", "log10_prefactor_per_second_at_250_C": 12.5}, "log10_rate_of_the_fastest_reaction_per_site_per_second": {"r²SCAN+rVV10": [-0.6, 1.9, 3.5], "rev-vdW-DF2": [1.3, 3.3, 4.0], "optB88-vdW": [0.7, 2.9, 3.9], "HSE06-D3(BJ)": [-1.3, 1.3, 3.1], "ωB97M-V": [-1.5, 0.0, 2.0], "spread": [2.8, 3.3, 2.0]}, "other_reactions": [{"equation": "HfCl₄ → HfCl₃* + Cl*", "r²SCAN+rVV10": {"top_eV": -2.27, "reaction_energy_eV": -2.65}, "notes_on_the_results": {"doubts": ["At 250 °C its product mostly falls back."]}}]}}, "inhibitor_on_the_clean_surfaces": {"Cu(111)": {"cell": "0.88 nm², 64 atoms before the gas, 4×4 k-points and 510 eV", "whole_molecule": {"held_by": "6 bonds between its C and the face's Cu", "shortest_distances_Å": {"its C to the face's Cu": 2.06}, "its_most_stretched_bond": "C–C, by 14%", "bader_charge_of_the_bound_molecule_e": -0.64, "binding_energy_eV": {"r²SCAN+rVV10": -1.9, "rev-vdW-DF2": -1.41, "optB88-vdW": -1.36, "spread": "0.54 eV (28%)"}, "vibrations": "calculated", "desorption": {"log10_prefactor_per_second_at_250_C": 18.7, "log10_rate_constant_per_second": {"r²SCAN+rVV10": [-3.5, 0.7, 3.6], "rev-vdW-DF2": [2.3, 5.4, 7.5], "optB88-vdW": [3.0, 6.0, 8.0], "spread": [6.5, 5.3, 4.4]}}}, "fastest_reaction_by_r²SCAN+rVV10_at_250_C": {"equation": "hexyne → C₆H₉* + H*, by C–H scission", "doubts": ["Some of these results are doubtful; see the notes after them."], "sort": "scission of one of its C–H bonds", "lengths_at_its_top_Å": {"C–H, parting": 1.68}, "bader_charge_of_the_gas's_atoms_at_its_end_e": -0.85, "barrier_eV": {"r²SCAN+rVV10": 1.2, "rev-vdW-DF2": 1.21, "optB88-vdW": 1.3, "spread": "0.10 eV (8%)"}, "top_eV": {"r²SCAN+rVV10": -0.71, "rev-vdW-DF2": -0.2, "optB88-vdW": -0.06, "spread": "0.65 eV (92%)"}, "reaction_energy_eV": {"r²SCAN+rVV10": -1.31, "rev-vdW-DF2": -0.74, "optB88-vdW": -0.63, "spread": "0.68 eV (52%)"}, "vibrations": "calculated", "log10_prefactor_per_second_at_250_C": 13.7, "notes_on_the_results": {"doubts": ["By r²SCAN+rVV10 at 250 °C its H could return within a second, so its rate holds only if that H is carried off.", "Its reaction energy is that of a lower form of the product, to which no way was calculated."]}}, "log10_rate_of_the_fastest_reaction_per_site_per_second": {"r²SCAN+rVV10": [1.2, 3.6, 5.0], "rev-vdW-DF2": [1.0, 3.1, 2.9], "optB88-vdW": [0.0, 1.9, 1.7], "spread": [1.2, 1.7, 3.3]}}, "HfO₂": {"cell": "1.19 nm², 105 atoms before the gas, 1×1 k-points and 540 eV", "whole_molecule": {"held_by": "no bond or hydrogen bond, going by distances", "shortest_distances_Å": {"its C to the face's Hf": 2.91}, "bader_charge_of_the_bound_molecule_e": 0.02, "binding_energy_eV": {"r²SCAN+rVV10": -0.95, "rev-vdW-DF2": -0.77, "optB88-vdW": -1.01, "HSE06-D3(BJ)": -1.05, "ωB97M-V": -1.04, "spread": "0.28 eV (29%)"}, "vibrations": "calculated", "desorption": {"log10_prefactor_per_second_at_250_C": 17.0, "log10_rate_constant_per_second": {"r²SCAN+rVV10": [6.9, 8.8, 10.1], "rev-vdW-DF2": [9.0, 10.6, 11.6], "optB88-vdW": [6.2, 8.3, 9.6], "HSE06-D3(BJ)": [5.7, 7.9, 9.3], "ωB97M-V": [5.9, 8.0, 9.4], "spread": [3.3, 2.7, 2.3]}}}, "fastest_reaction_by_r²SCAN+rVV10_at_250_C": {"equation": "O–H* + hexyne → O–(hexyne·H)*", "doubts": ["Some of these results are doubtful; see the notes after them."], "sort": "addition of the face's O–H across its C≡C bond", "lengths_at_its_top_Å": {"O–H, parting": 0.99, "O–H, forming": 1.73, "O–C, forming": 2.08}, "bader_charge_of_the_gas's_atoms_at_its_end_e": 0.55, "barrier_eV": {"r²SCAN+rVV10": 1.72, "rev-vdW-DF2": 1.65, "optB88-vdW": 1.7, "HSE06-D3(BJ)": 1.89, "ωB97M-V": 1.97, "spread": "0.32 eV (19%)"}, "top_eV": {"r²SCAN+rVV10": 0.77, "rev-vdW-DF2": 0.88, "optB88-vdW": 0.69, "HSE06-D3(BJ)": 0.84, "ωB97M-V": 0.93, "spread": "0.24 eV (31%)"}, "reaction_energy_eV": {"r²SCAN+rVV10": -1.93, "rev-vdW-DF2": -1.78, "optB88-vdW": -1.92, "HSE06-D3(BJ)": -2.05, "ωB97M-V": -1.83, "spread": "0.27 eV (14%)"}, "vibrations": "calculated", "log10_prefactor_per_second_at_250_C": 10.8, "notes_on_the_results": {"doubts": ["Its top is that of an earlier step, on the one way that DFT traced back from its path's start, and another way might be lower."]}}, "log10_rate_of_the_fastest_reaction_per_site_per_second": {"r²SCAN+rVV10": [-10.8, -8.9, -7.6], "rev-vdW-DF2": [-12.0, -9.9, -8.5], "optB88-vdW": [-9.8, -8.1, -6.9], "HSE06-D3(BJ)": [-11.8, -9.6, -8.2], "ωB97M-V": [-12.8, -10.4, -8.9], "spread": [3.0, 2.3, 2.0]}}}, "inhibitor_layers": {"Cu(111)": {"form": "a layer of C₆H₉ from hexyne, held by C–Cu bonds (hexyne → C₆H₉* + ½ H₂)", "molecules_in_the_cell": 4, "molecules_per_nm2": 2.7, "height_Å": 4.5, "bonds_to_the_face": {"C–Cu": {"for_each_molecule": 7.0, "mean_Å": 2.12}}, "share_of_the_face_hidden_from_above": 0.88, "widest_opening_from_above_Å": 2.2, "widest_opening_with_one_missing_Å": 3.4, "energy_of_adding_the_first_eV": {"r²SCAN+rVV10": -0.95, "rev-vdW-DF2": -0.55, "optB88-vdW": -0.5, "spread": "0.45 eV (47%)"}, "loss_by_H₂O": {"equation": "C₆H₉* + H₂O → hexyne + OH*", "doubts": ["Some of these results are doubtful; see the notes after them."], "top_eV": {"r²SCAN+rVV10": 0.21, "rev-vdW-DF2": 0.33, "optB88-vdW": 0.29, "spread": "0.12 eV (57%)"}, "reaction_energy_with_the_by_product_in_the_gas_eV": {"r²SCAN+rVV10": 0.67, "rev-vdW-DF2": 0.56, "optB88-vdW": 0.51, "spread": "0.16 eV (24%)"}, "vibrations": "calculated", "log10_rate_per_molecule_per_second": {"r²SCAN+rVV10": [-1.1, -0.1, 0.2], "rev-vdW-DF2": [-1.7, -1.1, -0.7], "optB88-vdW": [-1.3, -0.7, -0.4], "spread": [0.6, 1.0, 0.9]}, "notes_on_the_results": {"doubts": ["A stretch of its way has no located saddle, and a higher one may lie there.", "The layer is crowded, in that its weakest molecule gains 0.4 eV less than a lone one in r²SCAN+rVV10. Any one molecule's loss can relieve that, so a fast loss may only thin the layer."]}}}, "HfO₂": {"no_layer": "No layer was built, since by r²SCAN+rVV10 the whole molecule leaves within a second even at 100 °C, and no reaction that was found would leave a lasting product within an hour at 1 kPa and up to 400 °C."}}, "precursor_on_a_full_layer": {"Cu(111)": {"note": "These take the layer as given, though r²SCAN+rVV10 doesn't show it to stay at 150 °C.", "cell": "1.48 nm², with 168 atoms in the slab and its layer, 2×2 k-points and a cutoff of 510 eV", "doubts": ["Some of these results are doubtful; see the notes after them."], "not_searched": ["No attack on the inhibitor was searched, since none of the usual sorts suits it and this precursor."], "whole_molecule": {"held_by": "bonding of its Hf to an inhibitor's C and bonding of its Cl to the face's Cu", "shortest_distances_Å": {"its Cl to the face's Cu": 2.57, "its Hf to an inhibitor's C": 2.31}, "height_of_its_Hf_above_the_undisturbed_layer's_highest_heavy_atom_Å": 0.2, "bader_charge_of_the_bound_molecule_e": -0.2, "binding_energy_eV": {"r²SCAN+rVV10": -0.96, "rev-vdW-DF2": -0.65, "optB88-vdW": -0.9, "spread": "0.31 eV (32%)"}, "vibrations": "estimated", "desorption": {"log10_prefactor_per_second_at_250_C": 16.8, "log10_rate_constant_per_second": {"r²SCAN+rVV10": [6.1, 8.2, 9.5], "rev-vdW-DF2": [9.8, 11.2, 12.1], "optB88-vdW": [6.9, 8.8, 10.1], "spread": [3.7, 3.0, 2.6]}}}, "fastest_reaction_by_r²SCAN+rVV10_at_250_C": {"equation": "HfCl₄ → HfCl₃* + Cl*", "doubts": ["Some of these results are doubtful; see the notes after them."], "sort": "scission of its Hf–Cl bond", "lengths_at_its_top_Å": {"Hf–Cl, parting": 3.48}, "barrier_eV": {"r²SCAN+rVV10": 0.41, "rev-vdW-DF2": 0.41, "optB88-vdW": 0.45, "spread": "0.04 eV (10%)"}, "top_eV": {"r²SCAN+rVV10": -0.56, "rev-vdW-DF2": -0.24, "optB88-vdW": -0.44, "spread": "0.32 eV (57%)"}, "reaction_energy_eV": {"r²SCAN+rVV10": -0.68, "rev-vdW-DF2": -0.35, "optB88-vdW": -0.53, "spread": "0.33 eV (49%)"}, "vibrations": "from the clean face and estimated", "log10_prefactor_per_second_at_250_C": 13.1, "notes_on_the_results": {"doubts": ["By r²SCAN+rVV10 at 250 °C its product mostly falls back, so its rate rests on the assumed further step, and would be higher if that is quicker.", "The search moved inhibitors by up to 1.9 Å across the face, and the energies include that. No barrier to those moves was calculated, so the layer may block more than this shows."]}}, "log10_rate_of_the_fastest_reaction_per_site_per_second": {"r²SCAN+rVV10": [-5.0, -6.4, -7.3], "rev-vdW-DF2": [-8.9, -9.6, -9.9], "optB88-vdW": [-6.8, -7.8, -8.5], "spread": [3.9, 3.2, 2.6]}, "notes_on_the_results": {"doubts": ["The search moved inhibitors by up to 1.9 Å across the face, and the energies include that. No barrier to those moves was calculated, so the layer may block more than this shows."]}}}, "precursor_on_a_layer_with_one_molecule_missing": {"Cu(111)": "Its search failed, or found no lasting reaction though the full layer's did, so no value is given."}, "comparison": {"about": "These are calculated steps on ideal slabs, and no forecast of whether or where a film grows, even where the methods agree. A rule that we built on such steps called 22 of 50 published cases of selective deposition rightly (44%), where always saying “no selectivity” gets 25. What follows comes from the same states as the rates above. The precursor's uptake is how often an empty site gains it for at least a second. Where the bound molecule stays that long, every collision is assumed to count, less any that a calculated saddle before that state turns back. Otherwise it's the collisions times the chance of its likeliest reaction that leaves its central atom there. It has a range where a product can fall back or carry that atom off, or where the whole molecule, if it ignored its neighbours, would fill most sites but leaves within a second, as the further step that uses that state up takes a second or no time. Where r²SCAN+rVV10 has a by-product leave within that second, its calculated exit is the further step, and gives no range. By our own criterion the inhibitor stays where a lone molecule takes the layer's form within 100 s at 100 Pa, and then can't return to the gas within a second. A form that loses an H to a metal, or an acidic one to a bare metallic nitride's N or a metal's adsorbed O (whose hop to the metal is assumed), stays instead unless it's over 0.2 eV uphill in free energy, with that H adsorbed or gone as H₂ at 0.1 Pa, and always where we lack the H's energy. The layer is then taken to be complete, unless heat removes one of its molecules, or takes one over the top of a scission on a metal (other than a β hydrogen's), within a second, which may only thin it, and the precursor then has no rate. Nor has it where a form that wouldn't last crosses such a top, or loses one of two fragments other than H, sooner than it returns to the gas. Otherwise, where no form stays the surface is taken to be clean, though a few molecules may still break there, and where only another form does, whose layer wasn't calculated, the precursor has no rate. A layer is full by our own cut-off on what a further molecule gains, and a missing molecule's site is as it was before the inhibitor came. Further bonds, cross-links and reactions of a molecule's leftover ligands are left out, and only a few sorts of loss were searched. A form that has given off a by-product is assumed not to return, though on a hydroxylated oxide it might, by taking a neighbouring OH's proton.", "the_inhibitor's_fate": {"Cu(111)": {"note": "These leave out its decomposition, which has no calculated rate.", "r²SCAN+rVV10": ["stays in another form", "stays unless it decomposes", "stays unless it decomposes"], "rev-vdW-DF2": ["stays but may not fill its layer", "stays but may not fill its layer", "stays only if its by-product can't return"], "optB88-vdW": ["stays but may not fill its layer", "stays only if its by-product can't return", "stays only if its by-product can't return"]}, "HfO₂": {"r²SCAN+rVV10": ["reacts too slowly to stay", "reacts too slowly to stay", "reacts too slowly to stay"], "rev-vdW-DF2": ["reacts too slowly to stay", "reacts too slowly to stay", "reacts too slowly to stay"], "optB88-vdW": ["reacts too slowly to stay", "reacts too slowly to stay", "reacts too slowly to stay"], "HSE06-D3(BJ)": ["reacts too slowly to stay", "reacts too slowly to stay", "reacts too slowly to stay"], "ωB97M-V": ["reacts too slowly to stay", "reacts too slowly to stay", "reacts too slowly to stay"]}}, "log10_of_the_precursor's_uptake_on_Cu(111)_over_that_on_HfO₂": {"without the inhibitor": {"r²SCAN+rVV10": ["-3.0 to 0.0", "-5.5 to 0.0", "-7.2 to 0.0"], "rev-vdW-DF2": ["-8.8 to 0.0", "-10.2 to 0.0", "-11.1 to -0.1"], "optB88-vdW": ["-8.1 to 0.0", "-9.6 to 0.0", "-10.6 to 0.0"], "spread": [5.8, 4.7, 3.9]}}, "at_250_C": {"the inhibitor": "By r²SCAN+rVV10, on Cu(111) the inhibitor stays unless it decomposes, and on HfO₂ it reacts too slowly to stay. On Cu(111) the layer's form lasts only if the H that it loses is carried off. On Cu(111) H₂O removes a better-held molecule of the layer in very roughly 10^0 s (C₆H₉* + H₂O → hexyne + OH*, +0.7 eV), which may only thin it, as it's crowded. What that leaves can differ from the calculated gap. On Cu(111) no rate is given for the layer's loss by heat.", "without the inhibitor": "By r²SCAN+rVV10, on Cu(111) the precursor is taken up by reacting (HfCl₄ → HfCl₃* + Cl*), at about 10^-1 s⁻¹, or at about 10^4 s⁻¹ if that product, which can fall back, is used up at once. On HfO₂ the precursor binds by 2.8 eV and stays, and is assumed to be taken up at every collision, which is an upper limit, as any barrier on its way in is left out. Its calculated uptake is left undecided between the two by all 3 methods."}}, "run_times": {"about": "Measured hours of all the calculations that this pair draws on, most of which other records share. A card is a GPU.", "programs": ["dft", "dft", "PET-MAD-S 1.6.0", "simple-dftd3 1.7"], "r²SCAN+rVV10": {"core_hours": 719.55}, "rev-vdW-DF2": {"core_hours": 98.66}, "optB88-vdW": {"core_hours": 96.48}, "HSE06-D3(BJ)": {"core_hours": 10.56, "card_hours": 0.07}, "ωB97M-V": {"core_hours": 31.61, "card_hours": 0.2}, "searches, and other runs": {"core_hours": 301.14, "card_hours": 0.16}}}